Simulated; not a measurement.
{"formula": "HfTiO4", "space_group": "P2/c", "property": "point defect", "of": {"defect": "Hf on Ti's site"}, "method": {"name": "HSE06 supercell at one k-point, with the atoms held where r²SCAN left them after a search in PBEsol, and corrected for its size", "program": "VASP 6.6.1, with our DFT code for the band gap and the permittivities, and pydefect 0.10.1 for the correction", "known_error": "This sort of defect wasn't checked systematically, but donors' levels deeper than 0.1 eV were 0.3 eV from measured ones on average, and anion vacancies' 0.5 eV."}, "notes": ["Charges from +2 to −2 were calculated, in a supercell of 96 atoms whose images lie 10.3 Å apart. There, at one mean-value k-point, away from Γ, VASP relaxed 16 defect structures with PBEsol, and then, with r²SCAN, the best at each charge that the defect held. A relaxation stops, often at its first step in the second functional, once it is predicted to gain under 4 meV more in the first or 8 meV in the second, and that gain is counted. One that runs out of steps may have up to 50 meV left. The size correction (after Kumagai and Oba) uses a static permittivity of 19 to 44 by axis.", "Where Hf has a partly filled d or f shell, its levels are less sure, since its structures and spins come from semilocal functionals, and a hybrid too can misplace such a shell.", "An electron that might trap itself beside it wasn't sought. This Hf has no valence electron left to give once the defect's charge is 0, so at +2 the further holes are on the host's atoms. Only the nearest neighbours are listed, so longer bonds may be left out.", "In such a compound of Ti, HSE06's gap may be too wide as well as too narrow, and the levels' depths err with it.", "The remaining notes are on the crystal's structure and ground state.", "In a wide-gap oxide of Ti, V, Nb, Ta, Mo or W, the gap in r²SCAN is typically 0 to 15% below the measured edge of absorption, by our tests."], "caution": "Some of these results are doubtful; see the notes after them.", "structure": {"cell": {"a": 4.884, "b": 5.163, "c": 5.021, "beta": 97}, "sites": [["Hf", "2e", 0, 0.2369, 0.25], ["Ti", "2f", 0.5, 0.6971, 0.25], ["O", "4g", 0.2377, 0.0764, 0.5902], ["O", "4g", 0.2544, 0.4355, 0.9944]], "relaxed_in": "r²SCAN", "starting_structure": "a calculated one from the Alexandria database"}, "values": {"host_band_gap_eV": 4.83, "stable_charges": null, "transition_levels": [{"charges": "+2/0", "above_valence_band_eV": null, "below_conduction_band_eV": null}]}, "ground_state": {"method": "r²SCAN", "program": "our DFT code", "energy_above_hull_meV_per_atom": 17, "magnetic_order": "none"}, "notes_on_the_results": {"notes": ["VASP then ran HSE06 on three of the defect's structures and on the perfect cell, with the atoms held. Those are the states that were stable in r²SCAN or might become so, with any other spin that lay lowest in PBEsol but that neither of the two could hold, and the hybrid hasn't tested any other charge. The valence-band top is the perfect cell's highest level, moved by r²SCAN's step from its k-point to the true top, and the gap of 4.8 eV is HSE06's by our DFT code. These values leave out spin–orbit coupling, which hardly changes the ground state's gap.", "The study in r²SCAN has these doubts. A hole traps itself beside it by 0.46 eV, and in the perfect crystal by 0.46 eV, so the defect hardly binds it, and the energy and levels at a charge of +1 aren't counted. Whether a charge more positive than 0 is stable isn't known, since that turns on an energy that this method can't give. The hybrid ran only on its structures, so a level beside a charge of +1 isn't settled here either.", "As the Fermi level rises through the gap, the defect's charge seems to go from +2 to 0. (+2/0) isn't settled, and came out 0.57 eV above the valence-band top and 4.26 eV below the conduction-band bottom. It takes more than one electron at once (negative U), and there the charge +1 lies 0.27 eV higher. No negative state was found to be stable in the gap.", "Counting from the valence-band top, the study from r²SCAN's energies, in the same gap, has (+2/+1) at 0.46 eV; (+1/0) at 0.46 eV. That study's energy at a charge of +1 isn't plain r²SCAN's, whose self-interaction tends to spread a carrier. The trapped hole's energy is taken from its orbital, as calculated in the same structure without that carrier. Not all of that study's levels are settled.", "At a charge of 0, it has 6 O at 1.97 to 2.18 Å, where Ti had 6 O at 1.84 to 2.13 Å. At a charge of +2, it has 7 O at 1.92 to 2.28 Å, where Ti had 6 O at 1.84 to 2.13 Å, and lies 0.4 Å off the site, and one O atom has moved 0.8 Å off its site, and two O have formed a bond of 1.51 Å.", "At a charge of +2, HSE06 leaves a force of 1.0 eV/Å, net of any in the perfect cell, on an atom, so that state might gain up to some tenths of an eV by relaxing. With self-interaction taken out, the study in r²SCAN traps a hole 0.46 eV from the valence-band top, at a charge of +1. Methods can differ by half an eV or more on such a carrier, even on one structure."]}, "run_times": {"this_property": ["Our DFT code, r²SCAN single point (12 atoms, 90 k-points): 10 s on 4 vCPUs (AMD EPYC).", "Our DFT code, HSE06 single point with band energies (12 atoms, 40 k-points, bands at 5 k-points): 46 s on 16 vCPUs (AMD EPYC).", "Our DFT code, r²SCAN single point with band energies (12 atoms, 160 k-points, bands at 4 k-points): 12 s on 4 vCPUs (AMD EPYC).", "Our DFT code, r²SCAN DFPT Γ-point phonons, permittivity and Born charges with their ground state (12 atoms, 90 k-points, further k-points of its own for the field's response): 23 s on 16 vCPUs (AMD EPYC).", "pydefect, finite-size charge corrections, 20 runs: 2 to 5 s each on 4 vCPUs, summing to 51 s.", "Its runs, timed or not, include those on the perfect crystal, and the semilocal search for the defect's structures."]}}